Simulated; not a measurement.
{"title": "Selective deposition: Ru(tmm)(CO)₃ [tricarbonyl(trimethylenemethane)ruthenium] on a layer of the inhibitor SiMe₃(NMe₂) [(dimethylamino)trimethylsilane] on α-cristobalite SiO₂(101) with 4.9 single silanols per nm²", "layer": {"each_molecule_binds_by": "SiMe₃(NMe₂) + H* → SiC₃H₉* + C₂H₇N", "molecules_in_the_full_cell": 4, "molecules_per_nm2": 2.5, "note": "The layer is taken as given here, whether or not it would form and last at a process's temperature."}, "notation": "A star marks what is bound to the surface, and an inhibitor's group is written as its formula in square brackets.", "series": [{"series": "Selective deposition: Ru(tmm)(CO)₃ [tricarbonyl(trimethylenemethane)ruthenium] on a layer of SiMe₃(NMe₂) [(dimethylamino)trimethylsilane] on each surface", "what_changes": "the surface"}, {"series": "Selective deposition: each precursor on a layer of SiMe₃(NMe₂) [(dimethylamino)trimethylsilane] on α-cristobalite SiO₂(101) with 4.9 single silanols per nm²", "what_changes": "the precursor"}, {"series": "Selective deposition: Ru(tmm)(CO)₃ [tricarbonyl(trimethylenemethane)ruthenium] on a layer of each inhibitor on α-cristobalite SiO₂(101) with 4.9 single silanols per nm²", "what_changes": "the inhibitor"}], "method": {"slab": "The slab was cut from the bulk crystal, with two sheets of tetrahedra. Its lowest layers are held at the bulk's places, and their cut bonds are capped with H. Its top was annealed with the learned potential PET-MAD-S 1.6, and r²SCAN+rVV10 then chose among several forms. Learned potentials proposed the layer's packing. For this record DFT relaxed all but the 40 held atoms of the slab's 160 (Si₃₆C₁₂H₄₈O₆₄), in a periodic cell of 12.86 by 12.86 Å at 99° (1.63 nm²) that is 30 Å high. Those atoms and that height are the full layer's.", "dft": "Plane-wave PAW DFT, with a cutoff of 540 eV (around which the plane waves fade out), the Γ point alone, Gaussian smearing of 0.01 eV and a dipole correction. Each gas is one molecule in a box, at the same cutoff. Structures were converged on r²SCAN+rVV10's own forces, to 0.05 eV/Å, or at worst 0.1, unless a doubt says otherwise, by our optimiser, in which a learned potential only chooses the next point. Each energy is then a single point with a search for lower electronic states, magnetic ones included. The values in HSE06-D3(BJ), optB88-vdW, rev-vdW-DF2 and ωB97M-V are such single points on r²SCAN+rVV10's structures, and not those methods' own minima or saddles.", "search": "The structures were proposed by the potential PET-MAD (PET-MAD-S 1.6, learned from r²SCAN without spin), with D3(BJ) added. For binding, the whole precursor was dropped on the layer from up to 32 starts, and the lowest were briefly annealed with the layer. A reaction's own start counts as bound too, unless the potential's way in to it has a hump that would hinder it. A lower start behind such a hump is noted, or listed as a reaction if it binds by over 1.8 eV. Each search's energies count from the lowest, in DFT, of a few forms of the layer alone, among them any lower one that it had itself made. These reactions were searched, unless a note says otherwise: the sort that is fastest on the clean face and up to two others, at the roomiest places that the layer leaves, and the likeliest of a few sorts of attack on the inhibitor. For each, the precursor was lowered into the layer from up to 32 starts, held with its bonds half made, and annealed. The lowest structures were climbed to saddles, or scanned along those bonds. Where the top was low, the precursor was also drawn back out by stages, to look for a higher point on its way in. DFT then converged the best path's top and its products, but didn't follow the path between them. A saddle has a negative curvature in DFT along the reacting bonds, and may have soft unstable motions besides. Where none was reached, the top is a structure that springs held, without the springs' energy, which can lie above or below the true saddle. Where the way in has a top too, the values are for the one whose free energy at 500 K is estimated to be higher, and each rate takes whichever is higher by its own method and temperature. A second learned potential also annealed some of the best structures, and its structure is used where DFT found that clearly lower. A lower pose or path, or another reaction altogether, may exist.", "states": "All of these are r²SCAN+rVV10's, unless a key names another method. An atom's number is its place in the cell, and a bonded neighbour is any atom within about 1.3 times the sum of the covalent radii, which at a saddle can be a mere contact. Energies count from the surface before the step, with any arriving gas far away. A slab's gap and edges are those of the whole thin slab at its k-points, surface states and underside included, so they aren't the material's own. The dipole is the whole cell's, and is positive where its positive end is on top. The room above a site is the mean distance to the inhibitors' nearest heavy atom from points 1.5, 3 and 4.5 Å above it, each counted up to 6 Å. Positions are those of the precursor and the atoms that hold it, with the vacuum along +z.", "rates": "Rates are by transition-state theory, from each named method's energies on r²SCAN+rVV10's structures, with a value for each temperature. The spread is the range of the methods' logarithms. rev-vdW-DF2 and optB88-vdW are close kin, so their agreement shows little. Gases are ideal, with their translation, rigid rotation, symmetry number and spin. Calculated vibrations are r²SCAN+rVV10's harmonic ones, of the whole molecule and of the surface's light atoms that it engages. A small imaginary one counts as real, and any under 50 cm⁻¹ is raised to that. Estimated vibrations come from a rule of ours, which turns a gas's rigid motions into soft vibrations and is fitted to calculated ones, so their prefactors are only typical ones. On 919 calculated states, most of them outside that fit, it misses the free energy's thermal part by 12% on average (about 13-fold in a rate at 280 °C), and by far more with bulky ligands, so it's shifted to match a like calculated state where there is one. For a bulky precursor that is bonded or reacting on an insulator's layer, that shift instead comes from fits of ours to how tightly its structure is held, made on about 4,000 calculated states. With each face left out in turn, they miss those states' thermal part by 5% on average (about threefold in a rate at 250 °C). They're less sure in the most crowded states, and at a top that is no saddle. Every site is taken to cover 0.2 nm², to match the calculated one, to ignore its neighbours and to trap each molecule that strikes it while it's empty. Desorption follows from that by detailed balance. “At once” marks a constant over kT/h, about 10¹³ s⁻¹, where this theory fails and no spread is given. A reaction's rate is how fast an unreacted site is converted for good, if that were its only reaction. A product can fall back until its by-product leaves, or until a further step uses it up, which is assumed to take a second. Only the time that a site spends unreacted is counted, so a rate can exceed that step's. The rate includes the wait for a molecule, so it can't exceed the collisions, and methods that all reach that limit may still differ on the barrier. Tunnelling, other conformers and a weakly bound molecule's free gliding are left out, so the spread isn't the whole error. These are single steps on an ideal face, and not rates of growth."}, "known_errors": ["A second check judged r²SCAN+rVV10's mean errors by pass marks that we fixed beforehand. Its measurements are mostly of small molecules, and its desorptions mostly of weakly bound ones, near 200 K. The 55 free-energy barriers to desorption from metals were 22% off, mostly too high, which passes, but is no better than guessing one value for all (rev-vdW-DF2 was 30% off, mostly too low, and misses). Without Au and Ag r²SCAN+rVV10's error is 32%, which would miss. The 31 on bare oxides and graphite were 18% off, which passes (rev-vdW-DF2 was 29% off, and misses). The 20 prefactors of desorption were 1.5 decades off, mostly too high, which only just passes, but is no better than guessing one value for all. The 16 free-energy barriers to a first reaction on metals were 26% off, mostly too low, which misses (rev-vdW-DF2 was 26% off, mostly too low, and misses). The 14 free-energy barriers to a layer's decomposition on metals were 51% off, mostly too high, which misses, and is no better than guessing one value for all (rev-vdW-DF2 was 50% off, and misses). The worst was four times too high, in a perfect layer that left its fragments no free site, and 3 more layers gave no value. The 10 chances that a precursor reacts at a collision were 4.2 decades off, too high in 8, which misses, and is no better than guessing one value for all (rev-vdW-DF2 was 4.0 decades off, too high in 8, and misses). About half of those references are our estimates from the dose that saturates a face, whereas the calculation is for its best site. The 12 chances that H₂ or CH₄ reacts at a collision with a metal were 1.6 decades off, too high in 12, which passes (rev-vdW-DF2 was 1.0 decades off, too high in 10, and passes). The 43 full layers' densities were 27% off, which misses. On metals the outcome was right for 42 of 43 molecules that react on heating, and 18 of 27 that leave whole, which misses. Another 5 of its slowest cases hadn't ended. No rate was checked for a precursor of Mo, Ru or Hf, on a native oxide, or for any precursor on a layer.", "The layer is one packing in a small periodic cell, on an ideal slab, and a missing molecule repeats in every cell. A real layer has a range of gaps, and boundaries and dirt, and can spread aside to make room. A co-reactant can also change it, as by hydrolysing a silane's remaining ligands. So these numbers don't say whether a real film grows. No barrier in a layer has been checked against a measurement.", "Forty cases on layers were searched again, from another seed and with twice the effort. In r²SCAN+rVV10, 76 bound states moved by 0.06 eV on average (5% of the binding), and three were lower by 0.2 to 0.9 eV. 126 reactions' tops moved by 0.15 eV (13% of their mean distance from the gas's level): 12 were lower by 0.2 to 1.3 eV, and 14 higher by 0.2 to 1.0. Both searches share their potentials and their rules for sites, and can miss the same path.", "Outside the rates, energies are electronic ones, extrapolated to no smearing, with no zero-point, thermal or entropy terms and no spin–orbit coupling. They hold for this slab and coverage, and the slab's size wasn't varied for this case.", "These are calculated steps on ideal slabs, and no forecast of whether or where a film grows, even where the methods agree. A rule that we built on such steps called 22 of 50 published cases of selective deposition rightly (44%), where always saying “no selectivity” gets 25."], "on_the_layer_with_one_molecule_missing": {"the_layer_alone": {"room_above_the_roomiest_site_Å": 4.8, "gap_eV": {"r²SCAN+rVV10": 5.95, "HSE06-D3(BJ)": 6.75}, "band_edges_from_the_vacuum_eV": {"r²SCAN+rVV10": {"highest_filled": -6.94, "lowest_empty": -0.99}, "HSE06-D3(BJ)": {"highest_filled": -7.59, "lowest_empty": -0.84}}, "dipole_e_Å": 0.45}, "binding": {"value": {"quantity": "adsorption energy of the whole precursor, which is negative where it binds", "eV": {"r²SCAN+rVV10": -0.76, "HSE06-D3(BJ)": -0.77, "optB88-vdW": -0.95, "rev-vdW-DF2": -0.63, "ωB97M-V": -0.8}, "agreement": "The slab's 5 methods with dispersion agree on the sign, and span 0.32 eV, or 42% of r²SCAN+rVV10's value."}, "held_by": "hydrogen bonding of its O to the face's H", "shortest_distances_Å": {"its O to the face's H": 2.27}, "height_of_its_Ru_above_the_undisturbed_layer's_highest_heavy_atom_Å": 0.5, "bader_charge_of_the_bound_molecule_e": 0.01}, "reactions": [{"sort": "addition of the face's O–H to its tmm ligand and its Ru", "equation": "O–H* + Ru(tmm)(CO)₃ → O–Ru(CO)₃(tmm·H)*"}, {"sort": "loss of its CO to the gas", "equation": "Ru(tmm)(CO)₃ → Ru(tmm)(CO)₂* + CO", "outcome": "DFT converged a saddle, which in the learned potential leads from the whole precursor to the products. On the way in between the inhibitors, the potential found no hump that lay above both its own top of the reaction and a level 1.1 eV under the gas.", "values": [{"quantity": "energy of the saddle, from the layer and the gas apart", "eV": {"r²SCAN+rVV10": 1.15, "HSE06-D3(BJ)": 1.16, "optB88-vdW": 0.86, "rev-vdW-DF2": 1.26, "ωB97M-V": 0.98}, "agreement": "The slab's 5 methods with dispersion agree on the sign, and span 0.40 eV, or 35% of r²SCAN+rVV10's value."}, {"quantity": "barrier, from the bound precursor to the saddle", "eV": {"r²SCAN+rVV10": 1.91, "HSE06-D3(BJ)": 1.93, "optB88-vdW": 1.8, "rev-vdW-DF2": 1.89, "ωB97M-V": 1.78}, "agreement": "The slab's 5 methods with dispersion span 0.15 eV, or 8% of r²SCAN+rVV10's value."}, {"quantity": "that top less the same reaction's on the clean face, each from its own reactants apart, in its own cell and at its own best site, which needn't be the same one", "eV": {"r²SCAN+rVV10": 0.04, "HSE06-D3(BJ)": 0.08, "optB88-vdW": -0.04, "rev-vdW-DF2": 0.06, "ωB97M-V": -0.04}, "agreement": "The slab's 5 methods with dispersion disagree on the sign, and span 0.12 eV, about a value near zero."}, {"quantity": "reaction energy with all the products on the surface, from the layer and the gas apart", "eV": {"r²SCAN+rVV10": 0.73, "HSE06-D3(BJ)": 0.71, "optB88-vdW": 0.48, "rev-vdW-DF2": 0.88, "ωB97M-V": 0.46}, "agreement": "The slab's 5 methods with dispersion agree on the sign, and span 0.42 eV, or 58% of r²SCAN+rVV10's value."}, {"quantity": "reaction energy with its last product in the gas, from the layer and the gas apart", "eV": {"r²SCAN+rVV10": 1.01, "HSE06-D3(BJ)": 0.98, "optB88-vdW": 0.79, "rev-vdW-DF2": 1.12, "ωB97M-V": 0.71}, "agreement": "The slab's 5 methods with dispersion agree on the sign, and span 0.41 eV, or 41% of r²SCAN+rVV10's value."}], "states": [{"state": "the reaction's top", "energy_eV": 1.15, "lengths_Å": {"Ru149–O105": 2.61, "Ru149–C162": 2.84}, "height_of_its_Ru_above_the_undisturbed_layer's_highest_heavy_atom_Å": -0.2, "bonded_neighbours_Å": {"O105": "H108 0.97, Si83 1.64", "C162": "O163 1.13"}, "bader_charges_e": {"O105": -1.45, "Ru149": 0.89, "C162": 1.14}, "gap_eV": {"r²SCAN+rVV10": 3.07, "HSE06-D3(BJ)": 3.95}, "dipole_e_Å": 0.15}, {"state": "the products on the surface", "energy_eV": 0.73, "lengths_Å": {"Ru149–O105": 2.29, "Ru149–C162": 4.24}, "height_of_its_Ru_above_the_undisturbed_layer's_highest_heavy_atom_Å": -0.5, "bonded_neighbours_Å": {"O105": "H108 0.98, Si83 1.65, Ru149 2.29", "C162": "O163 1.12"}, "bader_charges_e": {"O105": -1.45, "Ru149": 0.9, "C162": 1.2}, "gap_eV": {"r²SCAN+rVV10": 3.38, "HSE06-D3(BJ)": 4.39}, "dipole_e_Å": 0.14}, {"state": "the surface without what leaves", "energy_eV": 1.01, "lengths_Å": {"Ru149–O105": 2.29}, "height_of_its_Ru_above_the_undisturbed_layer's_highest_heavy_atom_Å": -0.5, "bonded_neighbours_Å": {"O105": "H108 0.97, Si83 1.65, Ru149 2.29"}, "bader_charges_e": {"O105": -1.44, "Ru149": 0.9}, "gap_eV": {"r²SCAN+rVV10": 3.69, "HSE06-D3(BJ)": 4.59}, "dipole_e_Å": 0.06}]}], "not_searched": ["No attack on the inhibitor was searched, since none of the usual sorts suits it and this precursor."], "rates": {"celsius": [150, 250, 350], "gas_pressure_Pa": 10, "log10_collisions_with_a_site_per_second": [4.2, 4.2, 4.1], "the_whole_molecule": {"vibrations": "estimated", "entropy_of_adsorption_J_per_mol_K_at_250_C_and_1_bar": -184, "desorption": {"log10_prefactor_per_second_at_250_C": 17.6, "arrhenius_activation_energy_eV_at_250_C": {"r²SCAN+rVV10": 0.64, "rev-vdW-DF2": 0.52, "optB88-vdW": 0.83, "HSE06-D3(BJ)": 0.66, "ωB97M-V": 0.68}, "log10_rate_constant_per_second": {"r²SCAN+rVV10": [9.9, 11.4, 12.3], "rev-vdW-DF2": [11.4, 12.6, "at once"], "optB88-vdW": [7.6, 9.5, 10.8], "HSE06-D3(BJ)": [9.7, 11.2, 12.2], "ωB97M-V": [9.4, 11.0, 12.0], "spread": [3.8, 3.1, null]}}, "log10_share_of_sites_taken_if_it_did_not_react": {"r²SCAN+rVV10": [-5.6, -7.2, -8.2], "rev-vdW-DF2": [-7.2, -8.4, -9.2], "optB88-vdW": [-3.4, -5.3, -6.7], "HSE06-D3(BJ)": [-5.4, -7.0, -8.1], "ωB97M-V": [-5.2, -6.8, -7.9], "spread": [3.8, 3.1, 2.5]}}, "reactions": [{"equation": "O–H* + Ru(tmm)(CO)₃ → O–Ru(CO)₃(tmm·H)*"}, {"equation": "Ru(tmm)(CO)₃ → Ru(tmm)(CO)₂* + CO", "vibrations": "estimated", "over_its_transition_state_from_the_bound_molecule": {"log10_prefactor_per_second_at_250_C": 12.9, "log10_rate_constant_per_second": {"r²SCAN+rVV10": [-9.4, -5.1, -2.2], "rev-vdW-DF2": [-9.2, -5.0, -2.1], "optB88-vdW": [-8.2, -4.2, -1.4], "HSE06-D3(BJ)": [-9.8, -5.4, -2.5], "ωB97M-V": [-7.9, -3.9, -1.2], "spread": [1.9, 1.5, 1.3]}}, "log10_rate_per_site_per_second_if_it_were_the_only_reaction": {"r²SCAN+rVV10": [-15.0, -12.3, -10.4], "rev-vdW-DF2": [-16.4, -13.4, -11.3], "optB88-vdW": [-11.6, -9.5, -8.1], "HSE06-D3(BJ)": [-15.2, -12.4, -10.5], "ωB97M-V": [-13.0, -10.7, -9.1], "spread": [4.8, 3.9, 3.2]}}]}}, "run_times": ["annealing of the layer with the learned potential PET-MAD and D3(BJ), 2 runs (148 to 160 atoms): 389 to 411 s each on 16 vCPUs (AMD EPYC, Intel Xeon).", "search for the precursor's poses on the layer with the learned potential PET-MAD and D3(BJ), 2 runs (165 to 177 atoms): 1,155 to 1,418 s each on 16 vCPUs (AMD EPYC).", "search for the precursor's reaction in the layer with the learned potential PET-MAD and D3(BJ), 4 runs (165 to 177 atoms): 2,926 to 4,734 s each on 16 vCPUs (AMD EPYC, Intel Xeon).", "r²SCAN+rVV10 relaxation of a molecule in the DFT code, with the learned potential PET-MAD choosing the steps, 2 runs (2 to 17 atoms): 14 to 42 s each on 8 vCPUs (AMD EPYC).", "r²SCAN+rVV10 single point of a molecule in the DFT code, with a search for lower electronic states, 2 runs (2 to 17 atoms): 18 to 45 s each on 8 vCPUs (AMD EPYC).", "r²SCAN+rVV10 relaxation, with the learned potential PET-MAD choosing the steps, 18 runs (148 to 177 atoms): 48 to 1,033 s each on 16 vCPUs (AMD EPYC, Intel Xeon).", "anneals by molecular dynamics, and relaxations with a learned potential, and not DFT, 8 runs (165 to 177 atoms): 42 to 143 s each on one shared H100.", "r²SCAN+rVV10 single point, with a search for lower electronic states, 14 runs (148 to 177 atoms): 82 to 723 s each on 16 vCPUs (AMD EPYC, Intel Xeon).", "r²SCAN+rVV10 search for a saddle in the DFT code, with the learned potential PET-MAD choosing the steps, 5 runs (165 to 177 atoms): 191 to 1,148 s each on 16 vCPUs (AMD EPYC, Intel Xeon).", "rev-vdW-DF2 single point, with a search for lower electronic states, 2 runs (148 to 160 atoms): 81 to 101 s each on 16 vCPUs (AMD EPYC, Intel Xeon).", "optB88-vdW single point, with a search for lower electronic states, 2 runs (148 to 160 atoms): 92 to 164 s each on 16 vCPUs (Intel Xeon).", "HSE06-D3(BJ) single point, with a search for lower electronic states, 2 runs (148 to 160 atoms): 196 to 598 s each on 16 vCPUs (AMD EPYC, Intel Xeon).", "ωB97M-V single point, with a search for lower electronic states, 2 runs (148 to 160 atoms): 804 to 1,862 s each on 16 vCPUs (AMD EPYC, Intel Xeon).", "rev-vdW-DF2 single point of a molecule in the DFT code, with a search for lower electronic states, 2 runs (2 to 17 atoms): 12 to 36 s each on 8 vCPUs (AMD EPYC).", "optB88-vdW single point of a molecule in the DFT code, with a search for lower electronic states, 2 runs (2 to 17 atoms): 10 to 38 s each on 8 vCPUs (AMD EPYC).", "HSE06-D3(BJ) single point of a molecule in the DFT code, with a search for lower electronic states (17 atoms): 16 s on one H200.", "ωB97M-V single point of a molecule in the DFT code, with a search for lower electronic states (17 atoms): 24 s on one H200.", "HSE06-D3(BJ) single point of a molecule in the DFT code, with a search for lower electronic states (2 atoms): 11 s on 8 vCPUs (AMD EPYC).", "ωB97M-V single point of a molecule in the DFT code, with a search for lower electronic states (2 atoms): 28 s on 8 vCPUs (AMD EPYC).", "rev-vdW-DF2 single points on 6 structures in the DFT code, with a search for lower electronic states, 2 runs (165 to 177 atoms): 503 to 1,221 s each on 16 vCPUs (Intel Xeon).", "optB88-vdW single points on 6 structures in the DFT code, with a search for lower electronic states, 2 runs (165 to 177 atoms): 727 to 1,057 s each on 16 vCPUs (Intel Xeon).", "HSE06-D3(BJ) single points on 6 structures in the DFT code, with a search for lower electronic states, 2 runs (165 to 177 atoms): 1,441 to 2,750 s each on 16 vCPUs (AMD EPYC, Intel Xeon).", "a run of the DFT code that needed more memory, 2 runs (165 to 177 atoms): 1,806 to 2,806 s each on 16 vCPUs (Intel Xeon).", "ωB97M-V single points on 6 structures in the DFT code, with a search for lower electronic states, 2 runs (165 to 177 atoms): 3,805 to 10,304 s each on 32 vCPUs (AMD EPYC, Intel Xeon).", "r²SCAN+rVV10 force constants by finite differences in the DFT code, 3 runs (148 to 165 atoms): 377 to 2,393 s each on 16 vCPUs (Intel Xeon).", "r²SCAN+rVV10 force constants by finite differences in the DFT code (17 atoms): 810 s on 8 vCPUs (AMD EPYC)."]}